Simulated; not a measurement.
{"formula": "Li2WO4", "space_group": "R-3", "property": "relaxed structure and ground state", "method": {"name": "r²SCAN", "program": "VASP 6.6.1", "in_general": "The crystal is relaxed with density functional theory in VASP, a plane-wave PAW code, using r²SCAN, a meta-GGA functional, with spin. DFT starts from a learned potential's guess (PET-MAD or PET-OMat) where that lies near the starting structure, and from the starting structure too where the guess goes far. A few collinear magnetic orders are tried wherever a moment survives, and the relaxation keeps the starting symmetry unless such an order lowers it. All this is at 0 K, for perfectly ordered crystals, without zero-point energy, spin–orbit coupling, a Hubbard U or long-range dispersion forces. VASP gives the energies, forces and stresses, and our own optimiser moves the atoms and the cell, with the stress corrected for the finite cutoff."}, "structure": {"cell": {"a": 14.357, "c": 9.558}, "sites": [["Li", "18f", 0.0189, 0.2114, 0.4133], ["Li", "18f", 0.0237, 0.2142, 0.0848], ["W", "18f", 0.0199, 0.2155, 0.7492], ["O", "18f", 0.0013, 0.329, 0.7473], ["O", "18f", 0.0907, 0.216, 0.9034], ["O", "18f", 0.0879, 0.2136, 0.5941], ["O", "18f", 0.0984, 0.2084, 0.2495]], "relaxed_in": "r²SCAN", "starting_structure": "a measured one from the Crystallography Open Database", "before_relaxation": {"space_group": "R-3", "cell": {"a": 14.361, "c": 9.602}, "sites": [["Li", "18f", 0.014, 0.205, 0.409], ["Li", "18f", 0.027, 0.214, 0.089], ["W", "18f", 0.0204, 0.2157, 0.7493], ["O", "18f", 0.001, 0.3285, 0.7498], ["O", "18f", 0.0909, 0.2147, 0.9007], ["O", "18f", 0.097, 0.2205, 0.5972], ["O", "18f", 0.0995, 0.2112, 0.25]]}}, "values": {"volume_Å3_per_atom": 13.54, "density_g_per_cm3": 4.59, "formation_energy_eV_per_atom": -2.424, "cohesive_energy_eV_per_atom": 5.62, "band_gap_eV": 5.62, "least_direct_gap_eV": 5.67, "magnetic_order": "none"}, "measured": ["Measured at an unlisted temperature: a = 14.361 Å and c = 9.602 Å (Zachariasen and Plettinger, Acta Crystallographica 14, 229, 1961; COD 2310515). The relaxed volume is 0.5% smaller. In the measured cell, the relaxed fractional coordinates put every atom within 0.13 Å of its measured place."], "notes_on_the_results": {"notes": ["Relaxed Li₂WO₄: space group R-3, 42 atoms in the primitive cell, 13.54 Å³ per atom, 4.59 g/cm³", "Neighbours: Li1 and Li2 have 4 O at 1.93 to 1.99 Å [LiO₄ tetrahedron, angles 100 to 116°]. W has 4 O (3 at 1.78 and 1 at 1.79 Å) [WO₄ tetrahedron]. O1, O2, O3 and O4 have 1 W at 1.78 to 1.79 Å and 2 Li at 1.93 to 1.99 Å. The shortest Li–Li distance is 3.14 Å and Li–W 3.21 Å.", "Formation energy: −2.424 eV per atom, from bcc Li (space group Im-3m), bcc W (space group Im-3m) and O₂ molecules.", "Cohesive energy: 5.62 eV per atom, from free atoms. The elements' own are Li 1.58, W 7.98, O 2.81. These all leave out spin–orbit coupling, which usually lowers a free atom's energy more than a bound one's, and so would probably lower the crystal's cohesive energy by up to about 0.05 eV per atom.", "Magnetism: no moments survive from a start with parallel spins.", "Band gap (r²SCAN): 5.62 eV, indirect, from Γ to a point near the zone-boundary point k = (1, 0, 0). The least direct gap is 5.67 eV, at a point near k = (0.07, 0.87, 0). Here k is in the reciprocal axes of the conventional cell."]}, "run_times": {"this_calculation": ["The learned potential PET-MAD, first guess at the structure, which DFT may not use (42 atoms): 15 s on 4 vCPUs (AMD EPYC).", "VASP, r²SCAN single point, 2 runs (42 atoms): 5.7 min (54 k-points) and 6.9 min (2×2×2 k-mesh, spin-polarised, light settings) on 16 vCPUs (AMD EPYC).", "The learned potential PET-OMat, finite-difference Hessian to precondition DFT's relaxation (42 atoms): 13 s on 4 vCPUs (Intel Xeon).", "VASP, r²SCAN relaxation (42 atoms, 2×2×2 k-mesh, 5 steps): 14 min on 16 vCPUs (AMD EPYC).", "VASP, r²SCAN single point with band energies (42 atoms, 3×3×3 k-mesh, bands at 90 k-points): 25 min on 16 vCPUs (AMD EPYC).", "Together these used 14 vCPU-hours."]}}